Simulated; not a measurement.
{"formula": "PdPtGe2", "space_group": "P-3m1", "property": "optical response and colour of a metal", "method": {"name": "r²SCAN", "program": "dft", "known_error": "In our tests on 21 metals, its reflectance near 633 nm missed the measured one by 4 percentage points in the median, but by 19 to 28 in copper, TiN and AuAl₂, and in an earlier test by 38 in VN."}, "notes": ["The spectrum is that of independent particles, without local fields or spin–orbit coupling. The free electrons' damping isn't calculated, but taken as 0.1 eV. The transitions between bands are smeared by 0.1 eV, and their lifetimes, which would smooth peaks and dips, are left out.", "A reflectance is a flat surface's at normal incidence, and the colour is that of its mirror reflection in daylight. They and ε are means over polarisations. The film is free-standing and has that mean ε, and the sunlight is AM1.5G. The sphere is far smaller than the wavelength, and a value for a range is a mean over photon energy.", "The lowest plasmon is taken as the first energy at which ε₁ rises through zero with an ε₂ under 2, or under 5 if that zero is sharp. The strongest peak of energy loss can lie far higher. Over 8 eV ε₁ often grazes zero, so the plasmon can be many eV wide, and another zero could have counted. Its energy hasn't been tested against measurement."], "caution": "The crystal's structure or ground state is in some doubt; see the notes after the results.", "values": {"unscreened_plasma_energy_of_free_electrons_eV": 7.07, "least_unscreened_plasma_energy_over_polarisations_eV": 5.62, "polarisation_of_plasmon_and_onset": "across c", "lowest_plasmon_eV": 17.41, "interband_onset_eV": null, "reflectance_percent": {"450 nm": 59, "550 nm": 63, "633 nm": 59, "650 nm": 59}, "permittivity_at_633_nm": {"ε1": -10, "ε2": 18}, "interband_ε2": {"0.5 eV": 35, "0.75 eV": 24, "1 eV": 20, "1.25 eV": 25, "1.5 eV": 23, "2 eV": 17, "3 eV": 8.0, "5 eV": 7.6}, "plasmonic_quality_−ε1/ε2_at_633_nm": 0.55, "colour_CIELAB": {"L*": 83, "a*": -3, "b*": 3, "C*": 4}, "sunlight_absorbed_by_an_opaque_piece_percent": 33, "daylight_through_a_10_nm_film_percent": 29, "width_of_hyperbolic_range_eV": 0.0, "absorption_of_a_small_sphere_in_water_um2_per_um3": {"400 to 700 nm": 19, "700 to 1350 nm": 6.1}, "mean_interband_ε2_from_800_to_2500_nm": 24}, "structure": {"cell": {"a": 3.813, "c": 5.413}, "sites": [["Pd", "1a", 0, 0, 0], ["Pt", "1b", 0, 0, 0.5], ["Ge", "2d", "1/3", "2/3", 0.2565]], "relaxed_in": "r²SCAN", "starting_structure": "a calculated one from the Alexandria database"}, "ground_state": {"method": "r²SCAN", "program": "dft", "energy_above_hull_meV_per_atom": 69, "magnetic_order": "none"}, "notes_on_the_results": {"notes": ["The free electrons' plasma energy is 7.07 eV (7.7 across c and 5.6 along c). The plasmon is given for light polarised across c, where the crystal conducts best. With the transitions between bands, the lowest plasmon lies at 17.41 eV, where that polarisation's ε₁ rises through zero and ε₂, with the free electrons' part, is 0.89.", "Up to 8 eV, the mean ε₂ of the transitions between bands has a local peak of 9.7 at 3.9 eV. For light polarised across c, the ε₂ of the transitions between bands is already over 1 at 0.3 eV, the lowest energy that is looked at, so no onset is given. A clear window, in which it stays under 1 just above the plasmon, is looked for only where the plasmon lies under 5 eV.", "At 633 nm, by axis, ε is −17 + 23i across c and 3.7 + 8.5i along c. Depending on the polarisation, it reflects 72% across c and 34% along c, a contrast of 38 points.", "Between 0.5 and 5 eV, a small sphere of it in water absorbs with its most prominent peak at 3.14 eV, where its cross-section for each volume is 43 μm² per μm³ and ε is −3.2 + 6.6i for the polarisation that absorbs most. By 5 eV that cross-section has risen further, to 62. The sphere's plasmon needs ε₁ near −3.5 and a small ε₂.", "From 1.72 eV to 4.54 eV, ε₁ is negative for one polarisation and positive for another, and that is the widest of several such stretches. But to count as hyperbolic it has to be larger in size than ε₂ in both, and no such range is 0.05 eV wide. Within that stretch it comes nearest at 2.24 eV, where ε is −17 + 14i across c and 6.6 + 10i along c.", "The remaining notes are on the crystal's structure and ground state.", "The crystal's relaxation began in space group P-1 with 4 atoms in the primitive cell, and ended within 0.03 Å of the higher symmetry of space group P-3m1.", "The crystal lies 69 meV per atom above another structure of this formula, one from OQMD in space group P2_1/m."]}, "run_times": {"this_property": ["r²SCAN single point with independent-particle optics (4 atoms, 972 k-points, 65 bands, k·p interpolation between the k-points): 98 s on 4 vCPUs (Intel Xeon)."]}}